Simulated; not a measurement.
{"property": "migration barrier of a dopant or an impurity", "host": "ZnS", "host_structure": "zinc-blende", "guest": "Ar", "defect": "interstitial Ar", "charge": 0, "unpaired_electrons": 0, "choice_of_charge": "Only this charge was tried. It needn't be the stable one at a given Fermi level.", "definition": "The highest point of the lowest path that was found on which the guest can travel without end in at least one direction, counted from the defect's lowest form (a form is a relaxed local minimum), at a fixed charge and spin. As for diffusion in equilibrium, the path needn't pass through that form, though a guest that starts there has to get out of it first. The guest may take a host atom's site while that atom stays beside it (within 3.3 Å for the lowest form, unless the path has a lower one, and about 4.7 Å on the way, or 0.3 Å more in the larger cell). It leaves out the energy to form the defect, and any trapping at others.", "method": "Plane-wave PAW DFT in our DFT code, on the host's r²SCAN lattice, with the supercell fixed and all atoms free. Forms were relaxed from many starts and joined by climbing-image elastic bands, in r²SCAN at 420 eV, in 64 sites with 2×2×2 k-points. The search then went on from its low forms and hops in 216 sites with one mean-value k-point. In all it took 35 relaxations and 14 bands in r²SCAN. r²SCAN's barrier is from single points on the deciding structures, at 520 eV with 2×2×2 k-points. HSE06's adds to each of those the change from r²SCAN to HSE06 in the 64-site cell, where both relaxed the forms and the bands. HSE06 had no search of its own. The barrier has no spin polarisation. Single points at 420 eV, with the searches' k-points, then tested the lowest form and the highest saddle against r²SCAN's triplet and, if that lay under 2.5 eV above, against a start with opposite spins. Warnings about magnetism can come from those. There is no zero-point, thermal, spin–orbit or added dispersion term.", "known_errors": "Against measured barriers of interstitials, r²SCAN missed 13 in covalent semiconductors, mostly silicon, by 0.11 eV on average (at worst 0.75 too low); 5 of H, Li and He in TiO₂, SnO₂ and In₂O₃ by 0.42 eV on average (at worst 1.15 too low); and 10 loosely measured ones, most in nitrides, by 0.43 eV on average (at worst 1.15 too low). HSE06 did about as well. None was of a halogen or in HfO₂, ZrO₂ or Al₂O₃, and a measured barrier can include trapping or be along a harder direction. The search can miss a lower form or path. A second one, with other random starts and twice the effort, moved 3 of 97 barriers by over 0.1 eV. VASP, on the same structures, came within 0.02 eV of 18 r²SCAN barriers of closed-shell defects in hosts with a gap, on average, and 0.11 at worst.", "doubts": ["Some of these results are doubtful; see the notes after them."], "migration_barrier_eV": {"r2SCAN": 0.08, "HSE06": 0.07}, "r2SCAN_barrier_is_for_travel": "in all three dimensions", "directions": {"about": "These are r²SCAN's as relaxed, and those by extent count from form A. Directions and planes are in the conventional cell, and stand for their equivalents, which together may span more dimensions than one path does. All but the lowest had a lighter search, and so are upper bounds.", "r2SCAN_barriers_by_extent_of_travel_eV": {"in all three dimensions": 0.08}}, "path": {"about": "Structures and energies here are r²SCAN's as relaxed, before the final single points, and energies count from form A. A letter stands for all of a form's copies by symmetry, and a hop may be taken either way. Up to five of the lowest forms are listed, with those on the path. Other atoms than those named may lie well off their sites.", "forms": {"A": {"r2SCAN_energy_eV": 0.0, "is": "Ar between the sites. Nearest to the guest are 4 Zn at 2.53 to 2.54 Å and 6 S at 2.85 Å."}, "B": {"r2SCAN_energy_eV": 0.04, "is": "Ar between the sites. Nearest to the guest are 1 Zn at 2.42 Å, 1 Zn at 2.69 Å and 3 S at 2.78 to 2.95 Å."}, "C": {"r2SCAN_energy_eV": 0.88, "is": "Ar between the sites. Nearest to the guest are 4 S at 2.64 to 2.65 Å and 6 Zn at 2.78 to 2.80 Å."}}, "hops": [{"hop": 1, "between": ["A", "B"], "largest_moves": "Ar by 3.0 Å, S by 1.1 Å and Zn by 1.1 Å", "r2SCAN_energies_along_it_eV": [0.0, 0.08, 0.06, 0.04, 0.06, 0.08, 0.06, 0.04], "is_the_highest": true}], "a_sequence_of_hops_that_repeats": [1, 1], "at_the_highest_saddle": "Nearest to the guest are 4 Zn at 2.51 to 2.61 Å and 6 S at 2.80 to 2.98 Å."}, "r2SCAN_as_relaxed_by_sites_in_the_supercell_eV": {"64": 0.29, "216": 0.08}, "structures": {"about": "The cells are the host's r²SCAN ones. The atoms are those within 4.5 Å of the guest, in Å from it, as r²SCAN relaxed them. The saddle needn't lie beside the lowest form.", "space_group": "F-43m (216)", "conventional_cell_ang": [[5.389, 0.0, 0.0], [0.0, 5.389, 0.0], [0.0, 0.0, 5.389]], "supercell_ang": [[0.0, -16.167, 0.0], [-16.167, 0.0, 0.0], [0.0, 0.0, -16.167]], "lowest_form": ["Ar 0.00 0.00 0.00", "Zn -1.47 -1.46 1.46", "Zn 1.46 1.46 1.46", "Zn -1.46 1.46 -1.46", "Zn 1.46 -1.46 -1.47", "S 0.00 0.00 2.85", "S 0.00 -2.85 0.00", "S -2.85 0.00 0.00", "S 0.00 2.85 0.00", "S 2.85 0.00 0.00", "S 0.00 0.00 -2.85"], "highest_saddle": ["Ar 0.00 0.00 0.00", "Zn -1.68 -1.67 0.85", "Zn 1.54 1.54 1.37", "Zn -1.33 1.53 -1.64", "Zn 1.53 -1.33 -1.65", "S 0.19 0.19 2.79", "S 0.05 -2.85 -0.29", "S -2.85 0.05 -0.29", "S 2.89 0.09 -0.19", "S 0.09 2.89 -0.19", "S 0.08 0.08 -2.98", "Zn 1.47 -1.26 3.94", "Zn -1.26 1.47 3.94", "Zn 1.42 -4.01 1.18", "Zn -4.01 1.43 1.18", "Zn 4.15 -1.28 1.17", "Zn -1.28 4.15 1.17"]}, "notes_on_the_results": {"doubts": ["The lowest form's or the saddle's largest moves, in the smaller cell and then in HSE06, add up to over 0.8 Å, so HSE06's value is less sure."]}, "warnings_in_any_run_including_those_set_aside": {"cutoff_below_recommended": "The cutoff of 420 eV is below the recommended 510 eV.", "lost_moment": "An atom or the cell lost its initial magnetic moment.", "neb_end_point": "The last end point has a residual force of 0.266 eV/Å, so the barrier from this end point is underestimated."}, "run_times": ["a first look at one charge, with several r²SCAN relaxations side by side, in our DFT code (65 atoms): 462 s on 16 vCPUs (AMD EPYC).", "a stretch of the search, which is many r²SCAN relaxations and elastic bands, in our DFT code, 2 runs (65 to 217 atoms): 1,614 to 5,968 s each on 16 vCPUs (AMD EPYC).", "r²SCAN single point, in our DFT code, 2 runs (65 atoms): 43 to 48 s each on 16 vCPUs (AMD EPYC).", "r²SCAN single point, at the higher cutoff and on the finer mesh, in our DFT code, 3 runs (217 atoms): 299 to 431 s each on 16 vCPUs (AMD EPYC).", "relaxations in r²SCAN and then in HSE06, in our DFT code, 2 runs (65 atoms): 214 to 256 s each on 16 vCPUs (AMD EPYC).", "elastic bands in r²SCAN and then in HSE06, with their ends' relaxations, in our DFT code (65 atoms): 1,305 s on 16 vCPUs (AMD EPYC).", "HSE06 single point, in our DFT code (65 atoms): 197 s on 16 vCPUs (AMD EPYC).", "r²SCAN single points that test a closed shell against spin-polarised states, in our DFT code, 3 runs (65 to 217 atoms): 90 to 381 s each on 16 vCPUs (AMD EPYC)."]}